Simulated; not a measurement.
{"formula": "SrCoN3", "space_group": "C2/m", "property": "magnetic ground state among collinear orders", "method": {"name": "r²SCAN", "program": "dft", "known_error": "On insulators without a U in our tests, it told rightly whether a magnet has a net moment or is an antiferromagnet in 124 of 135, missed measured ordered moments by 0.4 μB on average, and gave an order to 9 of 22 that really have none. Its competing phases and elements may have used one too. Put on one zero, their energies agreed within 0.13 meV per atom in nine of ten, but about one magnetic run in fifty ended in another state."}, "notes": ["The moments are spins alone, and a site's is that within a sphere whose radius is about 0.4 of its atom's shortest bond.", "A label such as N1 counts that element's sites, in the structure's order."], "caution": "Some of these results are doubtful; see the notes after them.", "structure": {"cell": {"a": 11.33, "b": 4.002, "c": 7.525, "beta": 103.29}, "sites": [["Sr", "4i", 0.1776, 0, 0.2886], ["Co", "4i", 0.4613, 0, 0.3533], ["N", "4i", 0.3534, 0, 0.971], ["N", "4i", 0.3786, 0, 0.5331], ["N", "4i", 0.3968, 0, 0.127]], "relaxed_in": "r²SCAN", "starting_structure": "a calculated one from the Alexandria database"}, "values": {"magnetic_order": "antiferromagnetic", "kind_of_order_is_decided_in_this_method": true, "net_moment_μB_per_formula_unit": 0.0, "site_moments_μB": {"Co": [1.11, -1.11], "N1": [0.08, -0.08]}, "list_of_orders": [{"order": "the ground state's order (spins opposed in all of the Co–Co pairs at 2.18 Å, all at 4.00 Å, all at 5.58 Å and half at 6.01 Å)", "energy_meV_per_magnetic_atom": -120}, {"order": "spins opposed in all of the Co–Co pairs at 2.18 Å, none at 4.00 Å, all at 5.58 Å and all at 6.01 Å", "energy_meV_per_magnetic_atom": -118}, {"order": "spins opposed in all of the Co–Co pairs at 2.18 Å, none at 4.00 Å, all at 5.58 Å and none at 6.01 Å", "energy_meV_per_magnetic_atom": -117}, {"order": "spins opposed in all of the Co–Co pairs at 2.18 Å, all at 4.00 Å, none at 5.58 Å and half at 6.01 Å", "energy_meV_per_magnetic_atom": -116}, {"order": "parallel spins (0.2 μB on Co)", "energy_meV_per_magnetic_atom": 0}]}, "ground_state": {"method": "r²SCAN", "program": "dft", "energy_above_hull_meV_per_atom": 0}, "notes_on_the_results": {"notes": ["By their coarse meshes of k-points, the list's energies can be several meV off.", "Spins are opposed in all of the Co–Co pairs at 2.18 Å.", "This is the lowest state found from 27 collinear starts. The list's distances and energies, per Co, are from rougher runs with fewer k-points, on one structure close to the final one. With the two compared states relaxed and with the full k-points, this state lies 80 meV per Co below parallel spins. The list leaves out further states, from −112 up. In the list, the state at 0 is a metal.", "Without a U, the gap in r²SCAN of a compound with moments on an open d shell can be several times too narrow."]}}